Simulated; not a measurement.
{"formula": "RbErZnTe3", "space_group": "Cmcm", "property": "large polarons", "method": {"name": "r²SCAN+rVV10, by Fröhlich's model and Feynman's solution of it, from the band masses, the Born charges and the vibrations at Γ, with the response to a field in r²SCAN", "program": "our DFT code", "known_error": "In our tests on six simple semiconductors and halides, the electrons' coupling lay within 20% of the value that follows from measurements in five (listed by Devreese, arXiv:cond-mat/0004497) and was half of it in CuCl (whose measured phonon we took from memory), and holes, edges of d or f bands and compounds of Pb, Bi or Po weren't tested; none of those tests used our PAW files with 4f in the core."}, "notes": ["Spin–orbit coupling is left out. Where an edge is made of the levels of Te, other than s levels, it can change that carrier's mass severalfold, and the other values change with the mass.", "With 4f held in the core, the band edges are those of the other electrons, and the real crystal may have a 4f level between them.", "Masses are in electron masses, at the polar phonons' energy from each band edge, and α is the Fröhlich coupling. The model leaves out short-range forces, which can trap a carrier whatever its α.", "Here k is in the reciprocal vectors of the cell that is given.", "The remaining notes are on the crystal's structure and ground state.", "Er is calculated as trivalent, with its 4f electrons held in the core, so their moment and levels are left out. Its PAW file is pslibrary's, regenerated with an added f projector that was set by agreement with VASP.", "The gap in r²SCAN+rVV10 is typically 20 to 30% too narrow, by our tests.", "With spin–orbit coupling a gap in r²SCAN+rVV10 is usually too narrow, so it needn't be nearer the real one than the gap without.", "The ground state's values with spin–orbit coupling are our DFT code's without it, plus the changes that VASP finds in r²SCAN, since our DFT code can't add it with our PAW files that hold 4f electrons in the core."], "caution": "Some of these results are doubtful; see the notes after them.", "structure": {"cell": {"a": 4.347, "b": 15.965, "c": 11.511}, "sites": [["Rb", "4c", 0, 0.2521, 0.25], ["Er", "4a", 0, 0, 0], ["Zn", "4c", 0, 0.5389, 0.25], ["Te", "4c", 0, 0.9358, 0.25], ["Te", "8f", 0, 0.3725, 0.5575]], "relaxed_in": "r²SCAN+rVV10", "starting_structure": "a calculated one from the Open Quantum Materials Database"}, "values": {"electron_frohlich_coupling": null, "electron_polaron_binding_meV": null, "electron_polaron_mass_m_e": null, "hole_frohlich_coupling": 1.54, "hole_polaron_binding_meV": 27, "hole_polaron_mass_m_e": 0.56, "mean_longitudinal_polar_phonon_meV": 17}, "ground_state": {"method": "r²SCAN+rVV10", "program": "our DFT code", "energy_above_hull_meV_per_atom": 0, "magnetic_order_without_4f_moments": "none"}, "notes_on_the_results": {"notes": ["ε∞ is 6.19 and ε₀ is 11.7, and 1/ε∞ − 1/ε₀, as a mean over directions, is 0.0743. The longitudinal polar modes that screen most lie between 11 and 24 meV.", "Electrons, at Γ: the conductivity mass is 0.42, and α uses ⟨√m⟩² = 0.49. Summed over the polar modes, α is 1.48, and with a mean phonon of 17 meV the length √(ħ/2mω) is 21.4 Å. The polaron is bound by 25.8 meV, and its mass is 0.58. With the band's anisotropy, the coupling is taken to add to the polaron's mass as α = 1.74 would in a round band. By direction and band, the masses run from about 0.21 to 0.99 or more, so one mass stands for them only roughly. None of these numbers for the electrons counts as a value, since in r²SCAN+rVV10 another valley at the zone-boundary point k = (0, 1, 0), or a flat stretch of the band, lies within 0.05 eV of their edge, and the model leaves that out.", "Holes, at Γ: the conductivity mass is 0.36, and α uses ⟨√m⟩² = 0.52. Summed over the polar modes, α is 1.54, and with a mean phonon of 17 meV the length √(ħ/2mω) is 20.8 Å. The polaron is bound by 26.7 meV, and its mass is 0.56. With the band's anisotropy, the coupling is taken to add to the polaron's mass as α = 2.18 would in a round band. By direction and band, the masses run from about 0.15 to 1.6 or more, so one mass stands for them only roughly.", "The remaining notes are on the crystal's structure and ground state.", "The ground state's band edges weren't searched for again with spin–orbit coupling, so its gap with that may be too wide."]}, "run_times": {"this_property": ["Our DFT code, r²SCAN+rVV10 finite-difference Γ-point phonons with their ground state (12 atoms, 48 k-points): 7.0 min on 16 vCPUs (AMD EPYC).", "Our DFT code, r²SCAN DFPT permittivity and Born charges with their ground state (12 atoms, 48 k-points, 768-point k-mesh for the field's response in a reduced basis): 7.3 min on 16 vCPUs (AMD EPYC).", "Our DFT code, r²SCAN+rVV10 single point with band energies (12 atoms, 24 k-points, bands at 56 k-points): 9 s on 16 vCPUs (AMD EPYC).", "Our DFT code, r²SCAN+rVV10 single point with band energies, 2 runs (12 atoms, 24 k-points, bands at 4 k-points): 16 s each on 4 vCPUs (AMD EPYC).", "Together these used 3.9 vCPU-hours."]}}